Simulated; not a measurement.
{"formula": "Y3Al2Sn4", "space_group": "C2/m", "property": "electric field gradients and quadrupole couplings", "method": {"name": "r²SCAN", "program": "dft", "known_error": "In our tests on 74 crystals, 83 quadrupole couplings of various elements lay typically 10% from the measured ones, and within 25% four times in five, though small ones can be far off."}, "notes": ["The gradients are for atoms at rest. Vzz is the tensor's principal value of largest size. A coupling is the size of eQVzz/h, for the isotope's tabulated quadrupole moment Q (Stone, IAEA, INDC(NDS)-0833, 2021). A site's number counts its element's sites in the structure's order.", "Spin–orbit coupling is left out, which can move the gradients at and beside Sn. In our tests it moved some heavy elements' by next to nothing, and Bi's in Bi₂Se₃ by over half."], "caution": "Some of these results are doubtful; see the notes after them.", "values": {"sites": {"Y1": {"Vzz_1e21_V_per_m2": -3.03, "asymmetry": 0.46}, "Y2": {"Vzz_1e21_V_per_m2": 2.54, "asymmetry": 0.75}, "Al": {"Vzz_1e21_V_per_m2": 1.77, "asymmetry": 0.65, "Vzz_axis": "at 60° to its shortest bond (to Sn)", "isotope": "27Al", "quadrupole_coupling_size_MHz": 6.28, "highest_NQR_line_MHz": 1.76}, "Sn1": {"Vzz_1e21_V_per_m2": -10.7, "asymmetry": 0.5}, "Sn2": {"Vzz_1e21_V_per_m2": -14.9, "asymmetry": 0.28}}}, "structure": {"cell": {"a": 15.922, "b": 4.502, "c": 6.961, "beta": 113.1}, "sites": [["Y", "2a", 0, 0, 0], ["Y", "4i", 0.13, 0, 0.6124], ["Al", "4i", 0.3303, 0, 0.0124], ["Sn", "4i", 0.2133, 0, 0.2441], ["Sn", "4i", 0.4896, 0, 0.6983]], "relaxed_in": "r²SCAN", "starting_structure": "a calculated one from the Alexandria database"}, "ground_state": {"method": "r²SCAN", "program": "dft", "energy_above_hull_meV_per_atom": 51, "magnetic_order": "none"}, "notes_on_the_results": {"notes": ["By Löwdin's projections, Al's p orbital along the axis of Vzz holds 0.62 electrons, and the two across it 0.75 each on average. These counts move charge from anions to cations, so they compare only between sites with like neighbours, and to about 0.03 electron. In our tests an imbalance of under 0.2 electron followed the gradient poorly.", "At Y1, Y2, Sn1 and Sn2, a coarser mesh of k-points may change the gradient by up to a quarter, or by 0.04 × 10²¹ V/m² where it is small."]}, "run_times": {"this_property": ["r²SCAN single point with electric field gradients, 2 runs (9 atoms): 13 s (972 k-points) and 17 s (1,728 k-points) on 16 vCPUs (AMD EPYC).", "r²SCAN single point (9 atoms, 432 k-points): 10 s on 16 vCPUs (AMD EPYC).", "Together these used 11 vCPU-minutes."]}}